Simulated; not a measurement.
{"formula": "Cu2Fe5(PO4)6", "space_group": "P-1", "property": "effective masses", "method": {"name": "r²SCAN+U without spin–orbit coupling or phonons, as the bare bands' conductivity masses, averaged over each edge's carriers at 300 K", "program": "The DFT code and BoltzTraP2 26.3.1"}, "notes": ["A carrier's mass is the harmonic mean over directions.", "The distance to the next band is the least at one k-point, among the states within 0.1 eV of the edge.", "The moments are held in their order, which a real crystal may have lost at 300 K. Another order, even of nearly the same energy, can halve or double a heavy mass.", "Values are capped at 50 mₑ. A heavier mass is only rough, and the interpolation's noise can make it far too light.", "These masses can depend strongly on the U, and with the same U two codes differed by a quarter in one of our tests. Real carriers in such a crystal may hop as small polarons, which are left out.", "The remaining notes are on the crystal's structure and ground state.", "r²SCAN+U can choose the wrong magnetic order, or give one to a crystal that really has none."], "caution": "Some of these results are doubtful; see the notes after them.", "values": {"electron_mass_mₑ": "over 50", "electron_masses_by_direction_mₑ": {"along b": 39, "at 26° from [101]": "over 50", "at 13° from [10−1]": "over 50"}, "electron_density_of_states_mass_mₑ": 17, "effective_density_of_conduction_states_at_300_K_per_cm3": 1.7e+21, "distance_to_the_next_conduction_band_of_its_spin_eV": 0.0, "hole_mass_mₑ": "over 50", "hole_masses_by_direction_mₑ": {"along b": 30, "at 19° from the normal to the ab plane": "over 50", "at 21° from a": "over 50"}, "hole_density_of_states_mass_mₑ": 15, "effective_density_of_valence_states_at_300_K_per_cm3": 1.4e+21, "distance_to_the_next_valence_band_of_its_spin_eV": 0.95}, "structure": {"cell": {"a": 6.272, "b": 7.966, "c": 9.339, "alpha": 105.63, "beta": 107.71, "gamma": 100.96}, "sites": [["Cu", "2i", 0.2561, 0.8056, 0.2671], ["Fe", "1a", 0, 0, 0], ["Fe", "2i", 0.0488, 0.7219, 0.5253], ["Fe", "2i", 0.3851, 0.4522, 0.1182], ["P", "2i", 0.0936, 0.5926, 0.8315], ["P", "2i", 0.2357, 0.1472, 0.7729], ["P", "2i", 0.4004, 0.2284, 0.3727], ["O", "2i", 0.0215, 0.1926, 0.669], ["O", "2i", 0.0679, 0.5501, 0.654], ["O", "2i", 0.1138, 0.7862, 0.9178], ["O", "2i", 0.1229, 0.5357, 0.1629], ["O", "2i", 0.2081, 0.9471, 0.7076], ["O", "2i", 0.2358, 0.1998, 0.946], ["O", "2i", 0.2482, 0.274, 0.4677], ["O", "2i", 0.2798, 0.0371, 0.2393], ["O", "2i", 0.3104, 0.5363, 0.9144], ["O", "2i", 0.3625, 0.759, 0.5062], ["O", "2i", 0.4394, 0.3637, 0.2871], ["O", "2i", 0.4663, 0.2603, 0.7731]], "relaxed_in": "r²SCAN+U (U = 2.5 eV on Fe)", "starting_structure": "a calculated one from the Materials Project"}, "ground_state": {"method": "r²SCAN+U", "program": "dft", "energy_above_hull_meV_per_atom": 0, "magnetic_order": "antiferromagnetic"}, "notes_on_the_results": {"notes": ["Electrons: 38.9 mₑ along b, 440 at 26° from [101] and 920 at 13° from [10−1], with a harmonic mean of 100. Their density-of-states mass, with all bands and valleys, is 16.5 mₑ. At the edge's own wavevector, the next band of its spin lies 0.05 eV higher. Among the states within 0.1 eV of the edge, that vertical distance falls to zero.", "Holes: 30.2 mₑ along b, 430 at 19° from the normal to the ab plane and 82000 at 21° from a, with a harmonic mean of 85. Their density-of-states mass, with all bands and valleys, is 14.9 mₑ. At the edge's own wavevector, the next band of its spin lies 0.99 eV lower. Among the states within 0.1 eV of the edge, that vertical distance falls to about 0.95 eV.", "The gap of these bands, 0.57 eV, is well under HSE06's, 1.61, but HSE06 can overstate the gaps of such compounds, so either may be the nearer.", "The real crystal may be a metal, without these band edges.", "The magnetic cell is twice as large as the crystal's primitive cell. That folds the bands, so the next band can be the same one, brought from another wavevector.", "The remaining notes are on the crystal's structure and ground state.", "The crystal has moments on Cu, which has no U, and in our tests on such compounds the gap in r²SCAN+U was typically a third of HSE06's."], "on_the_method": {"known_error": "We have no test on magnets or on bands as narrow as its electrons' and holes', whose masses depend strongly on the functional and the U, and whose real carriers often hop as small polarons."}}, "run_times": {"this_property": ["r²SCAN+U single point with band energies, 6 runs (74 atoms, 48 k-points, spin-polarised): from 1.9 min (bands at 42 k-points) to 5.4 min (bands at 160 k-points) on 16 vCPUs (AMD EPYC), summing to 25 min.", "BoltzTraP2, band interpolation and Boltzmann transport (74 atoms, 6 bands, 42 irreducible k-points): 4 s on 4 vCPUs (AMD EPYC).", "Together these used 6.6 vCPU-hours."]}}